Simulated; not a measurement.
{"material": "amorphous Al₀.₉Mg₀.₁O₁.₂₄N₀.₁₄ on GaN", "family": "amorphous insulators on GaN and silicon carbide", "design": {"channel": "GaN", "host": "Al", "guest": "Mg", "share": 0.1, "nitrogen": 0.1}, "what": "one periodic stack of amorphous Al₀.₉Mg₀.₁O₁.₂₄N₀.₁₄ and GaN(0001), with two interfaces", "formula": "Al51Ga120Mg6H18N129O78", "method": "Quenched from the melt with the learned potential PET-MAD, and partly relaxed in r²SCAN with the channel's inner planes held. The barriers use this stack's line-up, HSE06 edges for the channel, and dielectric-dependent PBE0 edges for the vibrating glass. The channel is two mirrored halves, whose backs are capped with hydrogen and face each other across a gap.", "check_against_measurements": {"summary": "Barriers for holes were compared with 18 photoemission values from three groups, mostly of simple oxides on GaN. A change of insulator within one group's values was 0.63 eV off, against 1.03 eV for predicting no change, but among the metal oxides alone it was hardly better than predicting no change. Barriers for electrons failed the same check (1.6 eV off, no better than no change), and oxynitrides, the interface's own dipole and the other properties are unchecked.", "properties": {"barrier for holes": {"bar": "missed, with an error in a change of 0.63 eV, where 0.5 was allowed and predicting no change gives 1.03", "least_change_taken_as_resolved": "0.65 eV"}}, "failed": {"barrier for electrons": "an error in a change of 1.63 eV, against a bar of 0.50 and 1.60 for predicting no change"}}, "known_limit": "Against 12 measured cases on GaN and SiC, ten of this method's conduction edges were within about 0.8 eV, as often high as low. MgO's was about 3 eV too low, and that of an oxide of Al and Ti 1.5 eV too high. So a change in the barrier for electrons between insulators was no better than predicting none.", "caveats": ["By our own rule, a cell is partly crystallised if its cations' strongest Bragg peak is over half a perfect crystal's. Glassy ones have 0.15 to 0.4 of it, and some lie between.", "The hybrid's gaps of these glasses can miss those of real films by about 2 eV either way. Silica's is 9.9 eV against a measured 8.9 (Afanas'ev and Stesmans, 2000), and MgO's barriers on GaN are 2.3 eV for holes and 0.1 for electrons, against a measured 1.2 and 2.8 (Supardan and colleagues, 2019)."], "against_photoemission": "This very pair wasn't compared. In the check's Al₂O₃ on GaN, the insulator's conduction edge over the channel's valence edge is 0.13 eV above the median of 3 series of measurements (whose values span 0.8 eV), and the barrier for holes is within 0.1 eV of the median of 2 series of measurements (whose values span 0.8 eV). Nitrogen moves the valence edge, and this design may miss by another amount.", "quench_ps": 13.8, "partly_crystallised": false, "strongest_bragg_peak_of_the_cations": 0.178, "barriers_ev": {"electrons": 1.468, "holes": 1.84}, "r2scan_gap_at_one_k_point_ev": 2.147, "largest_force_left_ev_angstrom": 0.131, "structure_from_learned_potential": {"lattice_angstrom": [[9.567, 5.524, 0.0], [-9.567, 5.524, 0.0], [0.0, 0.0, 47.432]], "sites_fractional": [["Ga", 0.988, 0.4992, 0.5918], ["Ga", 0.1627, 0.836, 0.5897], ["Ga", 0.9939, 0.0014, 0.5921], ["Ga", 0.1645, 0.3394, 0.5929], ["Ga", 0.325, 0.6697, 0.5889], ["Ga", 0.3327, 0.1699, 0.5935], ["Ga", 0.4972, 0.5004, 0.5909], ["Ga", 0.6607, 0.8353, 0.5944], ["Ga", 0.4957, 0.0009, 0.5909], ["Ga", 0.6569, 0.3314, 0.59], ["Ga", 0.8298, 0.6713, 0.5903], ["Ga", 0.8347, 0.1689, 0.5905], ["N", 0.1552, 0.6648, 0.5771], ["N", 0.3291, 0.0021, 0.5779], ["N", 0.1629, 0.1705, 0.5801], ["N", 0.3301, 0.5028, 0.5783], ["N", 0.496, 0.8337, 0.5774], ["N", 0.4945, 0.3348, 0.5767], ["N", 0.663, 0.6702, 0.5788], ["N", 0.8273, 0.9989, 0.5781], ["N", 0.6661, 0.1683, 0.5784], ["N", 0.8254, 0.5014, 0.5777], ["N", 0.9962, 0.836, 0.5772], ["N", 0.9992, 0.3387, 0.5781], ["Ga", 0.1647, 0.6662, 0.5363], ["Ga", 0.3331, 0.0008, 0.5368], ["Ga", 0.1665, 0.1671, 0.5379], ["Ga", 0.3327, 0.4998, 0.5368], ["Ga", 0.5007, 0.8338, 0.5368], ["Ga", 0.499, 0.3332, 0.5364], ["Ga", 0.666, 0.6676, 0.5372], ["Ga", 0.8322, 0.9991, 0.5371], ["Ga", 0.6667, 0.1666, 0.5368], ["Ga", 0.8327, 0.5003, 0.5366], ["Ga", 0.9996, 0.8339, 0.5364], ["Ga", 0.0005, 0.3343, 0.5368], ["N", 0.0, 0.5, 0.5233], ["N", 0.1667, 0.8333, 0.5233], ["N", 0.0, 0.0, 0.5233], ["N", 0.1667, 0.3333, 0.5233], ["N", 0.3333, 0.6667, 0.5233], ["N", 0.3333, 0.1667, 0.5233], ["N", 0.5, 0.5, 0.5233], ["N", 0.6667, 0.8333, 0.5233], ["N", 0.5, 0.0, 0.5233], ["N", 0.6667, 0.3333, 0.5233], ["N", 0.8333, 0.6667, 0.5233], ["N", 0.8333, 0.1667, 0.5233], ["Ga", 0.0, 0.5, 0.482], ["Ga", 0.1667, 0.8333, 0.482], ["Ga", 0.0, 0.0, 0.482], ["Ga", 0.1667, 0.3333, 0.482], ["Ga", 0.3333, 0.6667, 0.482], ["Ga", 0.3333, 0.1667, 0.482], ["Ga", 0.5, 0.5, 0.482], ["Ga", 0.6667, 0.8333, 0.482], ["Ga", 0.5, 0.0, 0.482], ["Ga", 0.6667, 0.3333, 0.482], ["Ga", 0.8333, 0.6667, 0.482], ["Ga", 0.8333, 0.1667, 0.482], ["N", 0.1667, 0.6667, 0.4685], ["N", 0.3333, 1.0, 0.4685], ["N", 0.1667, 0.1667, 0.4685], ["N", 0.3333, 0.5, 0.4685], ["N", 0.5, 0.8333, 0.4685], ["N", 0.5, 0.3333, 0.4685], ["N", 0.6667, 0.6667, 0.4685], ["N", 0.8333, 1.0, 0.4685], ["N", 0.6667, 0.1667, 0.4685], ["N", 0.8333, 0.5, 0.4685], ["N", 0.0, 0.8333, 0.4685], ["N", 1.0, 0.3333, 0.4685], ["Ga", 0.1667, 0.6667, 0.4273], ["Ga", 0.3333, 1.0, 0.4273], ["Ga", 0.1667, 0.1667, 0.4273], ["Ga", 0.3333, 0.5, 0.4273], ["Ga", 0.5, 0.8333, 0.4273], ["Ga", 0.5, 0.3333, 0.4273], ["Ga", 0.6667, 0.6667, 0.4273], ["Ga", 0.8333, 1.0, 0.4273], ["Ga", 0.6667, 0.1667, 0.4273], ["Ga", 0.8333, 0.5, 0.4273], ["Ga", 0.0, 0.8333, 0.4273], ["Ga", 1.0, 0.3333, 0.4273], ["N", 0.0, 0.5, 0.4138], ["N", 0.1667, 0.8333, 0.4138], ["N", 0.0, 0.0, 0.4138], ["N", 0.1667, 0.3333, 0.4138], ["N", 0.3333, 0.6667, 0.4138], ["N", 0.3333, 0.1667, 0.4138], ["N", 0.5, 0.5, 0.4138], ["N", 0.6667, 0.8333, 0.4138], ["N", 0.5, 0.0, 0.4138], ["N", 0.6667, 0.3333, 0.4138], ["N", 0.8333, 0.6667, 0.4138], ["N", 0.8333, 0.1667, 0.4138], ["Ga", 0.0, 0.5, 0.3725], ["Ga", 0.1667, 0.8333, 0.3725], ["Ga", 0.0, 0.0, 0.3725], ["Ga", 0.1667, 0.3333, 0.3725], ["Ga", 0.3333, 0.6667, 0.3725], ["Ga", 0.3333, 0.1667, 0.3725], ["Ga", 0.5, 0.5, 0.3725], ["Ga", 0.6667, 0.8333, 0.3725], ["Ga", 0.5, 0.0, 0.3725], ["Ga", 0.6667, 0.3333, 0.3725], ["Ga", 0.8333, 0.6667, 0.3725], ["Ga", 0.8333, 0.1667, 0.3725], ["N", 0.1667, 0.6667, 0.359], ["N", 0.3333, 1.0, 0.359], ["N", 0.1667, 0.1667, 0.359], ["N", 0.3333, 0.5, 0.359], ["N", 0.5, 0.8333, 0.359], ["N", 0.5, 0.3333, 0.359], ["N", 0.6667, 0.6667, 0.359], ["N", 0.8333, 1.0, 0.359], ["N", 0.6667, 0.1667, 0.359], ["N", 0.8333, 0.5, 0.359], ["N", 0.0, 0.8333, 0.359], ["N", 1.0, 0.3333, 0.359], ["H", 0.3333, 1.0, 0.3375], ["H", 0.1667, 0.1667, 0.3375], ["H", 0.3333, 0.5, 0.3375], ["H", 0.5, 0.8333, 0.3375], ["H", 0.6667, 0.6667, 0.3375], ["H", 0.6667, 0.1667, 0.3375], ["H", 0.8333, 0.5, 0.3375], ["H", 0.0, 0.8333, 0.3375], ["H", 1.0, 0.3333, 0.3375], ["Ga", 0.0104, 0.4983, 0.0068], ["Ga", 0.1744, 0.8383, 0.0007], ["Ga", 0.0042, 0.9976, 0.9983], ["Ga", 0.1763, 0.3273, 0.9965], ["Ga", 0.3351, 0.6673, 0.9974], ["Ga", 0.3393, 0.1628, 0.0016], ["Ga", 0.5127, 0.4981, 0.999], ["Ga", 0.6654, 0.8211, 0.9979], ["Ga", 0.5112, 0.0043, 0.0018], ["Ga", 0.6734, 0.3547, 0.9998], ["Ga", 0.843, 0.665, 0.0003], ["Ga", 0.8339, 0.1612, 0.9994], ["N", 0.1724, 0.6688, 0.0139], ["N", 0.3422, 0.0009, 0.0149], ["N", 0.1709, 0.163, 0.0131], ["N", 0.3375, 0.4987, 0.0117], ["N", 0.5041, 0.8323, 0.0131], ["N", 0.4997, 0.3299, 0.0146], ["N", 0.6741, 0.6652, 0.0145], ["N", 0.834, 0.9932, 0.0124], ["N", 0.6759, 0.1803, 0.0125], ["N", 0.8474, 0.5025, 0.0149], ["N", 0.0069, 0.8353, 0.0143], ["N", 0.0081, 0.3284, 0.0112], ["Ga", 0.1696, 0.6691, 0.0554], ["Ga", 0.3345, 0.0005, 0.0554], ["Ga", 0.1667, 0.1659, 0.0543], ["Ga", 0.3339, 0.4997, 0.0532], ["Ga", 0.5008, 0.8324, 0.0541], ["Ga", 0.4996, 0.3334, 0.0552], ["Ga", 0.6671, 0.6668, 0.0547], ["Ga", 0.8331, 0.9972, 0.0538], ["Ga", 0.668, 0.1693, 0.0542], ["Ga", 0.8337, 0.5007, 0.0559], ["Ga", 0.0006, 0.8341, 0.0547], ["Ga", 0.0013, 0.3304, 0.0547], ["N", 0.0, 0.5, 0.0682], ["N", 0.1667, 0.8333, 0.0682], ["N", 0.0, 0.0, 0.0682], ["N", 0.1667, 0.3333, 0.0682], ["N", 0.3333, 0.6667, 0.0682], ["N", 0.3333, 0.1667, 0.0682], ["N", 0.5, 0.5, 0.0682], ["N", 0.6667, 0.8333, 0.0682], ["N", 0.5, 0.0, 0.0682], ["N", 0.6667, 0.3333, 0.0682], ["N", 0.8333, 0.6667, 0.0682], ["N", 0.8333, 0.1667, 0.0682], ["Ga", 0.0, 0.5, 0.1095], ["Ga", 0.1667, 0.8333, 0.1095], ["Ga", 0.0, 0.0, 0.1095], ["Ga", 0.1667, 0.3333, 0.1095], ["Ga", 0.3333, 0.6667, 0.1095], ["Ga", 0.3333, 0.1667, 0.1095], ["Ga", 0.5, 0.5, 0.1095], ["Ga", 0.6667, 0.8333, 0.1095], ["Ga", 0.5, 0.0, 0.1095], ["Ga", 0.6667, 0.3333, 0.1095], ["Ga", 0.8333, 0.6667, 0.1095], ["Ga", 0.8333, 0.1667, 0.1095], ["N", 0.1667, 0.6667, 0.123], ["N", 0.3333, 1.0, 0.123], ["N", 0.1667, 0.1667, 0.123], ["N", 0.3333, 0.5, 0.123], ["N", 0.5, 0.8333, 0.123], ["N", 0.5, 0.3333, 0.123], ["N", 0.6667, 0.6667, 0.123], ["N", 0.8333, 1.0, 0.123], ["N", 0.6667, 0.1667, 0.123], ["N", 0.8333, 0.5, 0.123], ["N", 0.0, 0.8333, 0.123], ["N", 1.0, 0.3333, 0.123], ["Ga", 0.1667, 0.6667, 0.1643], ["Ga", 0.3333, 1.0, 0.1643], ["Ga", 0.1667, 0.1667, 0.1643], ["Ga", 0.3333, 0.5, 0.1643], ["Ga", 0.5, 0.8333, 0.1643], ["Ga", 0.5, 0.3333, 0.1643], ["Ga", 0.6667, 0.6667, 0.1643], ["Ga", 0.8333, 1.0, 0.1643], ["Ga", 0.6667, 0.1667, 0.1643], ["Ga", 0.8333, 0.5, 0.1643], ["Ga", 0.0, 0.8333, 0.1643], ["Ga", 1.0, 0.3333, 0.1643], ["N", 0.0, 0.5, 0.1778], ["N", 0.1667, 0.8333, 0.1778], ["N", 0.0, 0.0, 0.1778], ["N", 0.1667, 0.3333, 0.1778], ["N", 0.3333, 0.6667, 0.1778], ["N", 0.3333, 0.1667, 0.1778], ["N", 0.5, 0.5, 0.1778], ["N", 0.6667, 0.8333, 0.1778], ["N", 0.5, 0.0, 0.1778], ["N", 0.6667, 0.3333, 0.1778], ["N", 0.8333, 0.6667, 0.1778], ["N", 0.8333, 0.1667, 0.1778], ["Ga", 0.0, 0.5, 0.219], ["Ga", 0.1667, 0.8333, 0.219], ["Ga", 0.0, 0.0, 0.219], ["Ga", 0.1667, 0.3333, 0.219], ["Ga", 0.3333, 0.6667, 0.219], ["Ga", 0.3333, 0.1667, 0.219], ["Ga", 0.5, 0.5, 0.219], ["Ga", 0.6667, 0.8333, 0.219], ["Ga", 0.5, 0.0, 0.219], ["Ga", 0.6667, 0.3333, 0.219], ["Ga", 0.8333, 0.6667, 0.219], ["Ga", 0.8333, 0.1667, 0.219], ["N", 0.1667, 0.6667, 0.2325], ["N", 0.3333, 1.0, 0.2325], ["N", 0.1667, 0.1667, 0.2325], ["N", 0.3333, 0.5, 0.2325], ["N", 0.5, 0.8333, 0.2325], ["N", 0.5, 0.3333, 0.2325], ["N", 0.6667, 0.6667, 0.2325], ["N", 0.8333, 1.0, 0.2325], ["N", 0.6667, 0.1667, 0.2325], ["N", 0.8333, 0.5, 0.2325], ["N", 0.0, 0.8333, 0.2325], ["N", 1.0, 0.3333, 0.2325], ["H", 0.3333, 1.0, 0.254], ["H", 0.1667, 0.1667, 0.254], ["H", 0.3333, 0.5, 0.254], ["H", 0.5, 0.8333, 0.254], ["H", 0.6667, 0.6667, 0.254], ["H", 0.6667, 0.1667, 0.254], ["H", 0.8333, 0.5, 0.254], ["H", 0.0, 0.8333, 0.254], ["H", 1.0, 0.3333, 0.254], ["O", 0.7012, 0.3947, 0.8313], ["Al", 0.1499, 0.6706, 0.8522], ["Al", 0.2033, 0.5588, 0.8002], ["O", 0.1792, 0.2736, 0.9581], ["Al", 0.4324, 0.8075, 0.8007], ["Al", 0.7182, 0.6458, 0.9507], ["Al", 0.1484, 0.9521, 0.8763], ["O", 0.9661, 0.9621, 0.6299], ["N", 0.9979, 0.4934, 0.8677], ["O", 0.0111, 0.8354, 0.6818], ["N", 0.3143, 0.6587, 0.9577], ["N", 0.6345, 0.7641, 0.9585], ["Al", 0.5295, 0.0557, 0.6629], ["O", 0.3497, 0.6631, 0.7766], ["O", 0.3583, 0.3482, 0.6732], ["O", 0.4883, 0.4949, 0.63], ["Al", 0.6485, 0.5267, 0.7059], ["O", 0.9342, 0.6479, 0.7253], ["Al", 0.1331, 0.2634, 0.7947], ["O", 0.0702, 0.2292, 0.721], ["O", 0.0168, 0.8954, 0.8503], ["Al", 0.0584, 0.3521, 0.853], ["Al", 0.6669, 0.7177, 0.7987], ["Al", 0.341, 0.4669, 0.6512], ["O", 0.6229, 0.5461, 0.8074], ["O", 0.7271, 0.6348, 0.915], ["Al", 0.7876, 0.0128, 0.6487], ["Al", 0.9965, 0.658, 0.7908], ["Al", 0.5732, 0.4549, 0.8411], ["Al", 0.8331, 0.2208, 0.7644], ["O", 0.5141, 0.909, 0.8637], ["N", 0.9685, 0.4937, 0.6335], ["O", 0.7651, 0.6132, 0.8598], ["O", 0.3947, 0.3304, 0.834], ["O", 0.3765, 0.1735, 0.9603], ["O", 0.2721, 0.3383, 0.7714], ["Al", 0.9964, 0.3451, 0.646], ["Mg", 0.6275, 0.6672, 0.6567], ["O", 0.894, 0.7233, 0.9617], ["O", 0.0181, 0.8232, 0.7847], ["O", 0.8252, 0.8298, 0.8169], ["O", 0.9977, 0.64, 0.8271], ["Al", 0.9446, 0.0878, 0.7426], ["Al", 0.3663, 0.855, 0.8832], ["O", 0.0906, 0.9521, 0.9111], ["O", 0.6589, 0.4819, 0.6701], ["O", 0.5181, 0.5143, 0.7326], ["O", 0.8158, 0.1211, 0.9621], ["O", 0.5697, 0.789, 0.8157], ["Al", 0.1383, 0.6628, 0.6425], ["O", 0.5146, 0.4084, 0.8787], ["O", 0.1032, 0.6025, 0.7755], ["Al", 0.5921, 0.5773, 0.8927], ["Al", 0.5776, 0.9672, 0.7427], ["Al", 0.4661, 0.8062, 0.6459], ["O", 0.8366, 0.6689, 0.6322], ["Al", 0.3267, 0.2892, 0.8748], ["Mg", 0.6447, 0.9572, 0.9443], ["O", 0.7622, 0.8867, 0.8692], ["Mg", 0.237, 0.2391, 0.7033], ["Al", 0.2388, 0.6664, 0.7489], ["Al", 0.0118, 0.9278, 0.8123], ["O", 0.2143, 0.8426, 0.8671], ["Al", 0.3463, 0.3083, 0.946], ["O", 0.7271, 0.0693, 0.9091], ["Al", 0.6798, 0.4066, 0.7938], ["O", 0.4914, 0.9803, 0.6287], ["O", 0.1256, 0.8077, 0.629], ["O", 0.5073, 0.1905, 0.6788], ["O", 0.9236, 0.3722, 0.7401], ["Al", 0.515, 0.1283, 0.7782], ["O", 0.3005, 0.6932, 0.6273], ["O", 0.364, 0.1851, 0.6304], ["O", 0.1717, 0.3869, 0.6335], ["O", 0.2778, 0.6659, 0.8797], ["O", 0.7022, 0.097, 0.6673], ["O", 0.5261, 0.3101, 0.774], ["O", 0.4369, 0.8847, 0.6763], ["Al", 0.9985, 0.5106, 0.9062], ["O", 0.6522, 0.3475, 0.6288], ["O", 0.8754, 0.0088, 0.6799], ["O", 0.0764, 0.6728, 0.9213], ["O", 0.136, 0.1078, 0.8093], ["N", 0.6475, 0.841, 0.6344], ["O", 0.4465, 0.5803, 0.911], ["O", 0.5138, 0.9556, 0.7791], ["Al", 0.8431, 0.0642, 0.884], ["O", 0.5244, 0.6382, 0.8623], ["Al", 0.9934, 0.8336, 0.6438], ["O", 0.2667, 0.1148, 0.8619], ["O", 0.2285, 0.3883, 0.8716], ["O", 0.6806, 0.3941, 0.7217], ["Al", 0.0876, 0.7465, 0.704], ["O", 0.2795, 0.237, 0.9125], ["O", 0.3607, 0.9038, 0.918], ["O", 0.9763, 0.1355, 0.9119], ["N", 0.203, 0.8678, 0.9616], ["O", 0.1417, 0.6694, 0.6786], ["O", 0.8897, 0.178, 0.6287], ["O", 0.0344, 0.9975, 0.9593], ["Al", 0.8573, 0.5172, 0.8489], ["Al", 0.5192, 0.2199, 0.7159], ["Al", 0.8451, 0.4782, 0.7395], ["O", 0.7005, 0.7504, 0.763], ["O", 0.4197, 0.6352, 0.6673], ["Al", 0.3524, 0.5616, 0.8798], ["O", 0.6798, 0.4951, 0.9738], ["O", 0.9298, 0.372, 0.9277], ["O", 0.7118, 0.2512, 0.7829], ["O", 0.4997, 0.7934, 0.7292], ["Al", 0.2343, 0.7455, 0.9403], ["N", 0.7695, 0.0756, 0.7381], ["Mg", 0.8293, 0.1463, 0.6974], ["Al", 0.592, 0.8185, 0.853], ["O", 0.9677, 0.1773, 0.7757], ["O", 0.5179, 0.0135, 0.9629], ["N", 0.1208, 0.3939, 0.8167], ["Mg", 0.3366, 0.7141, 0.6975], ["Al", 0.063, 0.3863, 0.7165], ["Mg", 0.8852, 0.7698, 0.7521], ["O", 0.2274, 0.7895, 0.7278], ["Al", 0.8722, 0.1984, 0.9296], ["Al", 0.4892, 0.3158, 0.6523], ["Al", 0.4534, 0.6298, 0.9469], ["Al", 0.7934, 0.4951, 0.6438], ["Al", 0.8365, 0.793, 0.8534], ["O", 0.523, 0.0969, 0.7385], ["O", 0.9822, 0.3377, 0.683], ["O", 0.9246, 0.1844, 0.858], ["Al", 0.8828, 0.8754, 0.6978], ["O", 0.2149, 0.5407, 0.7232], ["O", 0.39, 0.0823, 0.8052], ["O", 0.9584, 0.9443, 0.7316], ["Al", 0.3725, 0.0134, 0.9488], ["N", 0.7122, 0.7158, 0.7018], ["O", 0.3762, 0.2364, 0.7265], ["O", 0.2752, 0.7095, 0.8233], ["Al", 0.3104, 0.1551, 0.824], ["Al", 0.5948, 0.7039, 0.7319], ["Al", 0.4179, 0.358, 0.7547], ["O", 0.8301, 0.5369, 0.7745], ["Al", 0.045, 0.8505, 0.9441], ["Al", 0.1027, 0.119, 0.9303], ["O", 0.452, 0.475, 0.9596]]}, "structure_after_r2scan": {"lattice_angstrom": [[9.567, 5.524, 0.0], [-9.567, 5.524, 0.0], [0.0, 0.0, 47.432]], "sites_fractional": [["Ga", 0.9868, 0.4974, 0.5921], ["Ga", 0.1617, 0.8347, 0.5901], ["Ga", 0.9933, 1.0, 0.5925], ["Ga", 0.1641, 0.3383, 0.5933], ["Ga", 0.324, 0.6693, 0.5893], ["Ga", 0.3324, 0.169, 0.594], ["Ga", 0.4961, 0.4993, 0.5913], ["Ga", 0.6597, 0.8342, 0.5947], ["Ga", 0.4949, 0.9995, 0.5915], ["Ga", 0.6557, 0.3301, 0.5905], ["Ga", 0.8289, 0.6694, 0.5907], ["Ga", 0.8341, 0.1674, 0.5909], ["N", 0.1541, 0.6637, 0.5773], ["N", 0.3284, 0.0009, 0.5783], ["N", 0.1625, 0.1694, 0.5803], ["N", 0.3292, 0.5023, 0.5786], ["N", 0.495, 0.8326, 0.5776], ["N", 0.4938, 0.334, 0.577], ["N", 0.6625, 0.6688, 0.579], ["N", 0.827, 0.998, 0.5782], ["N", 0.6654, 0.1672, 0.5787], ["N", 0.8243, 0.4999, 0.5779], ["N", 0.995, 0.8343, 0.5775], ["N", 0.9988, 0.3371, 0.5783], ["Ga", 0.1646, 0.6661, 0.5365], ["Ga", 0.3331, 0.0007, 0.5372], ["Ga", 0.1665, 0.1673, 0.5381], ["Ga", 0.3327, 0.4998, 0.5371], ["Ga", 0.5006, 0.8337, 0.537], ["Ga", 0.4989, 0.3332, 0.5367], ["Ga", 0.6661, 0.6676, 0.5374], ["Ga", 0.8321, 0.999, 0.5373], ["Ga", 0.6667, 0.1666, 0.5371], ["Ga", 0.8325, 0.5003, 0.5368], ["Ga", 0.9993, 0.8337, 0.5366], ["Ga", 0.0006, 0.3342, 0.5371], ["N", 0.0, 0.5, 0.5233], ["N", 0.1667, 0.8333, 0.5233], ["N", 0.0, 0.0, 0.5233], ["N", 0.1667, 0.3333, 0.5233], ["N", 0.3333, 0.6667, 0.5233], ["N", 0.3333, 0.1667, 0.5233], ["N", 0.5, 0.5, 0.5233], ["N", 0.6667, 0.8333, 0.5233], ["N", 0.5, 0.0, 0.5233], ["N", 0.6667, 0.3333, 0.5233], ["N", 0.8333, 0.6667, 0.5233], ["N", 0.8333, 0.1667, 0.5233], ["Ga", 0.0, 0.5, 0.482], ["Ga", 0.1667, 0.8333, 0.482], ["Ga", 0.0, 0.0, 0.482], ["Ga", 0.1667, 0.3333, 0.482], ["Ga", 0.3333, 0.6667, 0.482], ["Ga", 0.3333, 0.1667, 0.482], ["Ga", 0.5, 0.5, 0.482], ["Ga", 0.6667, 0.8333, 0.482], ["Ga", 0.5, 0.0, 0.482], ["Ga", 0.6667, 0.3333, 0.482], ["Ga", 0.8333, 0.6667, 0.482], ["Ga", 0.8333, 0.1667, 0.482], ["N", 0.1667, 0.6667, 0.4685], ["N", 0.3333, 1.0, 0.4685], ["N", 0.1667, 0.1667, 0.4685], ["N", 0.3333, 0.5, 0.4685], ["N", 0.5, 0.8333, 0.4685], ["N", 0.5, 0.3333, 0.4685], ["N", 0.6667, 0.6667, 0.4685], ["N", 0.8333, 1.0, 0.4685], ["N", 0.6667, 0.1667, 0.4685], ["N", 0.8333, 0.5, 0.4685], ["N", 0.0, 0.8333, 0.4685], ["N", 1.0, 0.3333, 0.4685], ["Ga", 0.1667, 0.6667, 0.4273], ["Ga", 0.3333, 1.0, 0.4273], ["Ga", 0.1667, 0.1667, 0.4273], ["Ga", 0.3333, 0.5, 0.4273], ["Ga", 0.5, 0.8333, 0.4273], ["Ga", 0.5, 0.3333, 0.4273], ["Ga", 0.6667, 0.6667, 0.4273], ["Ga", 0.8333, 1.0, 0.4273], ["Ga", 0.6667, 0.1667, 0.4273], ["Ga", 0.8333, 0.5, 0.4273], ["Ga", 0.0, 0.8333, 0.4273], ["Ga", 1.0, 0.3333, 0.4273], ["N", 0.0, 0.5, 0.4138], ["N", 0.1667, 0.8333, 0.4138], ["N", 0.0, 0.0, 0.4138], ["N", 0.1667, 0.3333, 0.4138], ["N", 0.3333, 0.6667, 0.4138], ["N", 0.3333, 0.1667, 0.4138], ["N", 0.5, 0.5, 0.4138], ["N", 0.6667, 0.8333, 0.4138], ["N", 0.5, 0.0, 0.4138], ["N", 0.6667, 0.3333, 0.4138], ["N", 0.8333, 0.6667, 0.4138], ["N", 0.8333, 0.1667, 0.4138], ["Ga", 0.0, 0.5, 0.3725], ["Ga", 0.1667, 0.8333, 0.3725], ["Ga", 0.0, 0.0, 0.3725], ["Ga", 0.1667, 0.3333, 0.3725], ["Ga", 0.3333, 0.6667, 0.3725], ["Ga", 0.3333, 0.1667, 0.3725], ["Ga", 0.5, 0.5, 0.3725], ["Ga", 0.6667, 0.8333, 0.3725], ["Ga", 0.5, 0.0, 0.3725], ["Ga", 0.6667, 0.3333, 0.3725], ["Ga", 0.8333, 0.6667, 0.3725], ["Ga", 0.8333, 0.1667, 0.3725], ["N", 0.1667, 0.6667, 0.359], ["N", 0.3333, 1.0, 0.359], ["N", 0.1667, 0.1667, 0.359], ["N", 0.3333, 0.5, 0.359], ["N", 0.5, 0.8333, 0.359], ["N", 0.5, 0.3333, 0.359], ["N", 0.6667, 0.6667, 0.359], ["N", 0.8333, 1.0, 0.359], ["N", 0.6667, 0.1667, 0.359], ["N", 0.8333, 0.5, 0.359], ["N", 0.0, 0.8333, 0.359], ["N", 1.0, 0.3333, 0.359], ["H", 0.3333, 1.0, 0.3375], ["H", 0.1667, 0.1667, 0.3375], ["H", 0.3333, 0.5, 0.3375], ["H", 0.5, 0.8333, 0.3375], ["H", 0.6667, 0.6667, 0.3375], ["H", 0.6667, 0.1667, 0.3375], ["H", 0.8333, 0.5, 0.3375], ["H", 0.0, 0.8333, 0.3375], ["H", 1.0, 0.3333, 0.3375], ["Ga", 0.0086, 0.4978, 0.0062], ["Ga", 0.1729, 0.8378, 0.0004], ["Ga", 0.0034, 0.9969, 0.9981], ["Ga", 0.1746, 0.3258, 0.9964], ["Ga", 0.3338, 0.6667, 0.9973], ["Ga", 0.3381, 0.1622, 0.0013], ["Ga", 0.5114, 0.4968, 0.9987], ["Ga", 0.6641, 0.8204, 0.9976], ["Ga", 0.5096, 0.0039, 0.0016], ["Ga", 0.6716, 0.3533, 0.9995], ["Ga", 0.841, 0.6637, 1.0], ["Ga", 0.8324, 0.1602, 0.9992], ["N", 0.1709, 0.6682, 0.0137], ["N", 0.3408, 0.0004, 0.0147], ["N", 0.17, 0.1619, 0.013], ["N", 0.3362, 0.4976, 0.0116], ["N", 0.5033, 0.8324, 0.013], ["N", 0.4983, 0.329, 0.0146], ["N", 0.6725, 0.6642, 0.0143], ["N", 0.8336, 0.9928, 0.0122], ["N", 0.6748, 0.1795, 0.0123], ["N", 0.8456, 0.5015, 0.0148], ["N", 0.0055, 0.8345, 0.014], ["N", 0.0068, 0.3279, 0.0111], ["Ga", 0.1696, 0.6691, 0.0552], ["Ga", 0.3345, 0.0005, 0.0552], ["Ga", 0.1667, 0.1658, 0.0542], ["Ga", 0.3338, 0.4997, 0.0531], ["Ga", 0.5008, 0.8325, 0.054], ["Ga", 0.4994, 0.3334, 0.0551], ["Ga", 0.667, 0.6668, 0.0546], ["Ga", 0.833, 0.997, 0.0536], ["Ga", 0.6679, 0.1692, 0.054], ["Ga", 0.8335, 0.5007, 0.0557], ["Ga", 0.0006, 0.8342, 0.0544], ["Ga", 0.0013, 0.3303, 0.0545], ["N", 0.0, 0.5, 0.0682], ["N", 0.1667, 0.8333, 0.0682], ["N", 0.0, 0.0, 0.0682], ["N", 0.1667, 0.3333, 0.0682], ["N", 0.3333, 0.6667, 0.0682], ["N", 0.3333, 0.1667, 0.0682], ["N", 0.5, 0.5, 0.0682], ["N", 0.6667, 0.8333, 0.0682], ["N", 0.5, 0.0, 0.0682], ["N", 0.6667, 0.3333, 0.0682], ["N", 0.8333, 0.6667, 0.0682], ["N", 0.8333, 0.1667, 0.0682], ["Ga", 0.0, 0.5, 0.1095], ["Ga", 0.1667, 0.8333, 0.1095], ["Ga", 0.0, 0.0, 0.1095], ["Ga", 0.1667, 0.3333, 0.1095], ["Ga", 0.3333, 0.6667, 0.1095], ["Ga", 0.3333, 0.1667, 0.1095], ["Ga", 0.5, 0.5, 0.1095], ["Ga", 0.6667, 0.8333, 0.1095], ["Ga", 0.5, 0.0, 0.1095], ["Ga", 0.6667, 0.3333, 0.1095], ["Ga", 0.8333, 0.6667, 0.1095], ["Ga", 0.8333, 0.1667, 0.1095], ["N", 0.1667, 0.6667, 0.123], ["N", 0.3333, 1.0, 0.123], ["N", 0.1667, 0.1667, 0.123], ["N", 0.3333, 0.5, 0.123], ["N", 0.5, 0.8333, 0.123], ["N", 0.5, 0.3333, 0.123], ["N", 0.6667, 0.6667, 0.123], ["N", 0.8333, 1.0, 0.123], ["N", 0.6667, 0.1667, 0.123], ["N", 0.8333, 0.5, 0.123], ["N", 0.0, 0.8333, 0.123], ["N", 1.0, 0.3333, 0.123], ["Ga", 0.1667, 0.6667, 0.1643], ["Ga", 0.3333, 1.0, 0.1643], ["Ga", 0.1667, 0.1667, 0.1643], ["Ga", 0.3333, 0.5, 0.1643], ["Ga", 0.5, 0.8333, 0.1643], ["Ga", 0.5, 0.3333, 0.1643], ["Ga", 0.6667, 0.6667, 0.1643], ["Ga", 0.8333, 1.0, 0.1643], ["Ga", 0.6667, 0.1667, 0.1643], ["Ga", 0.8333, 0.5, 0.1643], ["Ga", 0.0, 0.8333, 0.1643], ["Ga", 1.0, 0.3333, 0.1643], ["N", 0.0, 0.5, 0.1778], ["N", 0.1667, 0.8333, 0.1778], ["N", 0.0, 0.0, 0.1778], ["N", 0.1667, 0.3333, 0.1778], ["N", 0.3333, 0.6667, 0.1778], ["N", 0.3333, 0.1667, 0.1778], ["N", 0.5, 0.5, 0.1778], ["N", 0.6667, 0.8333, 0.1778], ["N", 0.5, 0.0, 0.1778], ["N", 0.6667, 0.3333, 0.1778], ["N", 0.8333, 0.6667, 0.1778], ["N", 0.8333, 0.1667, 0.1778], ["Ga", 0.0, 0.5, 0.219], ["Ga", 0.1667, 0.8333, 0.219], ["Ga", 0.0, 0.0, 0.219], ["Ga", 0.1667, 0.3333, 0.219], ["Ga", 0.3333, 0.6667, 0.219], ["Ga", 0.3333, 0.1667, 0.219], ["Ga", 0.5, 0.5, 0.219], ["Ga", 0.6667, 0.8333, 0.219], ["Ga", 0.5, 0.0, 0.219], ["Ga", 0.6667, 0.3333, 0.219], ["Ga", 0.8333, 0.6667, 0.219], ["Ga", 0.8333, 0.1667, 0.219], ["N", 0.1667, 0.6667, 0.2325], ["N", 0.3333, 1.0, 0.2325], ["N", 0.1667, 0.1667, 0.2325], ["N", 0.3333, 0.5, 0.2325], ["N", 0.5, 0.8333, 0.2325], ["N", 0.5, 0.3333, 0.2325], ["N", 0.6667, 0.6667, 0.2325], ["N", 0.8333, 1.0, 0.2325], ["N", 0.6667, 0.1667, 0.2325], ["N", 0.8333, 0.5, 0.2325], ["N", 0.0, 0.8333, 0.2325], ["N", 1.0, 0.3333, 0.2325], ["H", 0.3333, 1.0, 0.254], ["H", 0.1667, 0.1667, 0.254], ["H", 0.3333, 0.5, 0.254], ["H", 0.5, 0.8333, 0.254], ["H", 0.6667, 0.6667, 0.254], ["H", 0.6667, 0.1667, 0.254], ["H", 0.8333, 0.5, 0.254], ["H", 0.0, 0.8333, 0.254], ["H", 1.0, 0.3333, 0.254], ["O", 0.6977, 0.391, 0.8315], ["Al", 0.1468, 0.6683, 0.8521], ["Al", 0.201, 0.5557, 0.8001], ["O", 0.1748, 0.2699, 0.9581], ["Al", 0.4291, 0.8035, 0.8007], ["Al", 0.7161, 0.6435, 0.9503], ["Al", 0.1445, 0.95, 0.876], ["O", 0.9651, 0.9599, 0.6302], ["N", 0.9951, 0.4916, 0.8678], ["O", 0.0081, 0.8316, 0.6821], ["N", 0.3116, 0.6575, 0.9577], ["N", 0.6314, 0.7608, 0.9584], ["Al", 0.5276, 0.0538, 0.6634], ["O", 0.3473, 0.6595, 0.7766], ["O", 0.3567, 0.3461, 0.6738], ["O", 0.4864, 0.4929, 0.6304], ["Al", 0.6463, 0.5242, 0.7064], ["O", 0.9322, 0.6432, 0.7256], ["Al", 0.1299, 0.2608, 0.7948], ["O", 0.0666, 0.2259, 0.7211], ["O", 0.0124, 0.8926, 0.8502], ["Al", 0.0548, 0.3497, 0.8528], ["Al", 0.6629, 0.714, 0.7987], ["Al", 0.3395, 0.4647, 0.6518], ["O", 0.6194, 0.5428, 0.8074], ["O", 0.7238, 0.6325, 0.9147], ["Al", 0.7857, 0.0105, 0.6491], ["Al", 0.9942, 0.6555, 0.7909], ["Al", 0.57, 0.4514, 0.841], ["Al", 0.8294, 0.2163, 0.7648], ["O", 0.5105, 0.907, 0.8636], ["N", 0.9669, 0.4912, 0.6337], ["O", 0.7615, 0.6102, 0.8597], ["O", 0.3917, 0.3275, 0.8338], ["O", 0.3732, 0.1722, 0.9601], ["O", 0.2696, 0.3354, 0.7716], ["Al", 0.9949, 0.3425, 0.6465], ["Mg", 0.6251, 0.6649, 0.6575], ["O", 0.8921, 0.7225, 0.9615], ["O", 0.015, 0.8203, 0.7847], ["O", 0.8212, 0.8261, 0.8168], ["O", 0.9944, 0.6373, 0.8272], ["Al", 0.9413, 0.0842, 0.7427], ["Al", 0.3625, 0.8536, 0.8829], ["O", 0.0876, 0.9501, 0.9108], ["O", 0.6574, 0.4804, 0.6705], ["O", 0.5159, 0.5113, 0.7329], ["O", 0.812, 0.1184, 0.962], ["O", 0.566, 0.7851, 0.8158], ["Al", 0.1366, 0.6608, 0.6429], ["O", 0.5104, 0.4059, 0.8786], ["O", 0.1013, 0.6005, 0.7756], ["Al", 0.5887, 0.5751, 0.8924], ["Al", 0.5753, 0.9647, 0.743], ["Al", 0.464, 0.8046, 0.6464], ["O", 0.8362, 0.6664, 0.6325], ["Al", 0.3227, 0.2871, 0.8744], ["Mg", 0.6409, 0.9544, 0.944], ["O", 0.7576, 0.8833, 0.8692], ["Mg", 0.2352, 0.237, 0.7039], ["Al", 0.2367, 0.6642, 0.7491], ["Al", 0.0078, 0.9247, 0.8122], ["O", 0.2103, 0.8405, 0.8669], ["Al", 0.3416, 0.306, 0.9456], ["O", 0.723, 0.0669, 0.9091], ["Al", 0.6773, 0.4032, 0.794], ["O", 0.4895, 0.9785, 0.6292], ["O", 0.1228, 0.8045, 0.6293], ["O", 0.5048, 0.188, 0.6792], ["O", 0.9203, 0.3677, 0.7403], ["Al", 0.5123, 0.125, 0.7786], ["O", 0.2988, 0.6925, 0.6276], ["O", 0.3622, 0.1848, 0.6309], ["O", 0.1706, 0.3855, 0.6338], ["O", 0.2737, 0.6644, 0.8801], ["O", 0.7004, 0.095, 0.6675], ["O", 0.5232, 0.3065, 0.7743], ["O", 0.4352, 0.883, 0.6767], ["Al", 0.9976, 0.5082, 0.9062], ["O", 0.6508, 0.3468, 0.6292], ["O", 0.8724, 0.0053, 0.6803], ["O", 0.0723, 0.6694, 0.9217], ["O", 0.1322, 0.105, 0.8096], ["N", 0.6451, 0.8388, 0.6347], ["O", 0.443, 0.578, 0.9109], ["O", 0.5111, 0.9524, 0.7794], ["Al", 0.8377, 0.0611, 0.8837], ["O", 0.5194, 0.6363, 0.8624], ["Al", 0.9918, 0.8314, 0.6443], ["O", 0.2627, 0.1127, 0.8617], ["O", 0.2242, 0.3857, 0.8719], ["O", 0.6787, 0.3917, 0.7219], ["Al", 0.0849, 0.7431, 0.7044], ["O", 0.2745, 0.2351, 0.9122], ["O", 0.3575, 0.9028, 0.9178], ["O", 0.9707, 0.1313, 0.9117], ["N", 0.2014, 0.8671, 0.9613], ["O", 0.1394, 0.667, 0.679], ["O", 0.8881, 0.1758, 0.6291], ["O", 0.0327, 0.9956, 0.9591], ["Al", 0.8539, 0.5138, 0.8489], ["Al", 0.5174, 0.2175, 0.7164], ["Al", 0.8424, 0.4739, 0.7399], ["O", 0.6977, 0.747, 0.7631], ["O", 0.4175, 0.6333, 0.6676], ["Al", 0.3475, 0.5594, 0.8799], ["O", 0.6776, 0.4931, 0.9735], ["O", 0.9281, 0.3693, 0.9276], ["O", 0.7088, 0.2475, 0.7833], ["O", 0.498, 0.7915, 0.7293], ["Al", 0.2319, 0.7441, 0.94], ["N", 0.7666, 0.0718, 0.7383], ["Mg", 0.8264, 0.1431, 0.6978], ["Al", 0.5878, 0.8163, 0.8529], ["O", 0.9646, 0.1738, 0.7758], ["O", 0.5149, 0.0122, 0.9628], ["N", 0.1179, 0.3912, 0.8167], ["Mg", 0.3346, 0.7125, 0.6978], ["Al", 0.0601, 0.3834, 0.7168], ["Mg", 0.8818, 0.7651, 0.7522], ["O", 0.2255, 0.7875, 0.728], ["Al", 0.8682, 0.1952, 0.9295], ["Al", 0.4879, 0.3141, 0.653], ["Al", 0.4501, 0.6278, 0.9466], ["Al", 0.7922, 0.493, 0.6445], ["Al", 0.8324, 0.79, 0.8533], ["O", 0.5206, 0.0944, 0.7389], ["O", 0.9796, 0.3348, 0.6833], ["O", 0.9208, 0.1821, 0.858], ["Al", 0.8795, 0.8718, 0.6981], ["O", 0.2117, 0.5384, 0.7233], ["O", 0.3863, 0.078, 0.8054], ["O", 0.9547, 0.9403, 0.7319], ["Al", 0.3703, 0.0128, 0.9485], ["N", 0.7093, 0.7126, 0.7021], ["O", 0.374, 0.2332, 0.7269], ["O", 0.2721, 0.7065, 0.8233], ["Al", 0.307, 0.1525, 0.8238], ["Al", 0.5918, 0.7008, 0.7321], ["Al", 0.4157, 0.3554, 0.7551], ["O", 0.8279, 0.5336, 0.7748], ["Al", 0.0428, 0.8489, 0.9437], ["Al", 0.0984, 0.1162, 0.9299], ["O", 0.4465, 0.4723, 0.9596]]}, "definitions": "The barrier for holes is the channel's valence edge less the insulator's, and that for electrons is the insulator's conduction edge less the channel's. By our own rule, the glass's valence edge passes over one filled level for every 20 anions, which in oxides usually puts it 0.2 to 0.7 eV under the highest, and with nitrogen can put it further. Its conduction edge passes over up to as many empty levels that are spread over fewer than ten atoms.", "run_times": ["r²SCAN and HSE06 on the channel's crystal (4 atoms): 11 s on 16 vCPUs (Intel Xeon).", "melt, quench and vibrations of the glass with PET-MAD, 6 runs (124 atoms): 2,934 to 4,886 s each on 4 vCPUs (AMD EPYC).", "r²SCAN relaxation of the glass in the DFT code, 6 runs (124 atoms): 130 to 419 s each on 16 vCPUs (Intel Xeon).", "levels of the glass in the DFT code, once with HSE06 and twice with dielectric-dependent PBE0, 6 runs (124 atoms): 230 to 488 s each on 16 vCPUs (Intel Xeon).", "melt and quench of the insulator on the channel with PET-MAD, 10 runs (312 atoms): 1,017 to 2,799 s each on 16 vCPUs (AMD EPYC, Intel Xeon).", "r²SCAN relaxation of the stack in the DFT code, 10 runs (402 atoms): 338 to 903 s each on 16 vCPUs (Intel Xeon)."]}